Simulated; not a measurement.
{"formula": "Mg2CuAg", "space_group": "P4/mmm", "property": "relaxed structure and formation energy", "method": {"name": "r²SCAN", "program": "dft", "known_error": "On alloys and other crystals with few anions or none in our tests, it missed measured formation enthalpies by 0.05 eV per atom and volumes by 1.5% on average. Its competing phases and elements may have used any of our builds. Put on one zero, their energies agreed within 0.13 meV per atom in nine of ten, but about one magnetic run in fifty ended in another state."}, "notes": ["A learned potential took the relaxation's first steps, and DFT finished it. No distortion of lower symmetry was looked for, except any that an order of spins or orbitals brings, so the crystal may be unstable against one.", "The hull is built from a list of measured and predicted phases of these elements, in the same method. Most of those were relaxed by a learned potential and then loosely by DFT, which in a few left the potential's cell as it was.", "In our tests the cohesive energies of 22 transition metals missed by 0.4 eV per atom on average, and a compound carries its elements' errors in proportion.", "The states at the Fermi level are averaged over about 0.1 eV.", "The formation energy is relative to hcp Mg, fcc Cu and fcc Ag."], "structure": {"cell": {"a": 4.539, "c": 3.238}, "sites": [["Mg", "2e", 0, 0.5, 0.5], ["Cu", "1a", 0, 0, 0], ["Ag", "1c", 0.5, 0.5, 0]], "relaxed_in": "r²SCAN", "before_relaxation": {"source": "a calculated one from the Alexandria database", "space_group": "P4/mmm", "cell": {"a": 4.567, "c": 3.291}, "sites": [["Mg", "2e", 0, 0.5, 0.5], ["Cu", "1a", 0, 0, 0], ["Ag", "1c", 0.5, 0.5, 0]]}}, "values": {"formation_energy_eV_per_atom": -0.115, "energy_above_hull_meV_per_atom": 45, "cohesive_energy_eV_per_atom": 2.66, "band_gap_eV": 0.0, "states_at_fermi_level_per_eV_per_atom": 0.28, "unenhanced_sommerfeld_coefficient_mJ_per_K2_per_mol_of_atoms": 0.66, "density_g_per_cm3": 5.48, "volume_Å3_per_atom": 16.67, "magnetic_order": "none", "dimensions_of_bonding": 3, "is_polar": false, "nearest_neighbours_Å": {"Mg–Ag": 2.79, "Mg–Cu": 2.79}, "neighbours": {"Mg": "4 Cu at 2.79 Å, 4 Ag at 2.79 Å and 6 Mg (4 at 3.21 and 2 at 3.24 Å)", "Cu": "8 Mg at 2.79 Å, 4 Ag at 3.21 Å and 2 Cu at 3.24 Å", "Ag": "8 Mg at 2.79 Å, 4 Cu at 3.21 Å and 2 Ag at 3.24 Å"}, "lowest_mixture_of_other_formulas": [{"formula": "MgAg", "space_group": "Pm-3m", "share_of_atoms": 0.5, "formation_energy_eV_per_atom": -0.211, "structure_is_from": "the Materials Project"}, {"formula": "MgCu2", "space_group": "Fd-3m", "share_of_atoms": 0.25, "formation_energy_eV_per_atom": -0.126, "structure_is_from": "the Materials Project"}, {"formula": "Mg2Cu", "space_group": "Fddd", "share_of_atoms": 0.25, "formation_energy_eV_per_atom": -0.095, "structure_is_from": "the Materials Project"}], "energy_above_that_mixture_meV_per_atom": 45}, "notes_on_the_results": {"notes": ["Another structure of this formula, one built by analogy with a form of Mg₂AgAu, in space group Fm-3m, lies 2 meV per atom below the crystal, which counts as a tie, and has nearly the same volume.", "No lower state came from starting with parallel spins."]}, "run_times": {"relaxation_and_ground_state": ["The learned potential PET-MAD, first guess at the structure, which DFT may not use (4 atoms): 13 s on 4 vCPUs (Intel Xeon).", "r²SCAN single point, 4 runs (4 atoms): from 7 s (448 k-points, light settings) to 11 s (448 k-points, spin-polarised, light settings) on 4 vCPUs, summing to 34 s.", "r²SCAN relaxation (4 atoms, 512 k-points, 4 steps): 15 s on 4 vCPUs (Intel Xeon).", "r²SCAN relaxation (4 atoms, 3,146 k-points, 5 steps): 15 s on 16 vCPUs (Intel Xeon).", "r²SCAN single point with band energies (4 atoms, 648 k-points, bands at 273 k-points): 13 s on 4 vCPUs (Intel Xeon).", "Together these used 9.0 vCPU-minutes."]}}